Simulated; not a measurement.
{"formula": "Th2RuPt3Si4", "space_group": "P-4m2", "property": "band gap", "method": {"name": "HSE06, without phonons or spin–orbit coupling", "program": "dft", "known_error": "In our tests HSE06 closed several narrow gaps, of up to 0.3 eV, and an optical one of 0.75 eV. A zero can also be false where the real crystal has a lower symmetry."}, "structure": {"cell": {"a": 4.198, "c": 9.996}, "sites": [["Th", "2g", 0, 0.5, 0.2486], ["Ru", "1a", 0, 0, 0], ["Pt", "1b", 0.5, 0.5, 0], ["Pt", "2g", 0, 0.5, 0.6218], ["Si", "1c", 0.5, 0.5, 0.5], ["Si", "1d", 0, 0, 0.5], ["Si", "2g", 0, 0.5, 0.8691]], "relaxed_in": "r²SCAN", "starting_structure": "a calculated one from the Alexandria database"}, "values": {"band_gap_eV": 0.0, "band_gap_with_spin_orbit_eV": null}, "ground_state": {"method": "r²SCAN", "program": "dft", "energy_above_hull_meV_per_atom": 0, "band_gap_eV": 0.0, "band_gap_with_spin_orbit_eV": 0.0, "magnetic_order": "none"}, "notes_on_the_results": {"notes": ["HSE06 with spin–orbit coupling wasn't run, since so plain a metal would have no gap with it either."]}, "run_times": {"this_property": ["HSE06 single point with band energies (10 atoms, 147 k-points, bands at 8 k-points): 69 s on 16 vCPUs (Intel Xeon)."]}}